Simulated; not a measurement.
{"series": "Core levels after a step on several surfaces: first SiH₃(NiPr₂) binds at X–H and loses NiPr₂ as HNiPr₂; and in this step the grafted group loses H as H₂ to another X–H", "what_changes": "the surface", "about": "These values are gathered from the members' own records, and the series may have further members that aren't given here. A pair of members is compared in the methods that have both. The methods disagree on it if two put it in opposite orders, each by more than any stated margin, and it's otherwise too close to tell if one is within that margin. Signs are counted likewise. A percentage is null where the mean size is within the margin. Agreement between methods doesn't show that they're right.", "quantities": [{"quantity": "Si 2p3/2 binding energy from the clean face's vacuum level, in eV", "methods_and_checks": ["Plane-wave PAW DFT in VASP 6.6.1, as the difference of total energies with and without a core hole, corrected on a surface for the hole's periodic images. Each functional takes the same structure, which r²SCAN+rVV10 in our DFT code relaxed, mostly from a learned potential's proposal. Each element's binding energies are tied to one measured line, so the functionals' agreement on their size shows little, and it's their changes between members that test them. The runs have a frozen core, and on our test molecules r²SCAN's 2p shifts of Al, Si, P and S were on average 6 to 7% larger than all-electron PySCF's, by up to 0.6 eV, and some metals' were off by as large a share or more. A small shift whose initial- and final-state parts nearly cancel can be off by a larger one. A member with unlike atoms of an element gives the sort that its note names. Unless the quantity names an element, that atom can be of another element from one member to the next, as the one that binds comes first. Outside metals each face has its own zero, its vacuum level, so a change of binding energy between faces includes that of their potentials, and spectra wouldn't show it as it stands. Members can differ in their site and coverage, and their own records have the known errors."], "members": [{"member": "amorphous InGaZnO₄ with 6.9 OH per nm²", "note": "2p3/2 of Si in SiH2, bonded to 2 H, and to 2 O of the surface; its sort is unchecked against measurements", "r²SCAN": 106.04, "HSE06": 106.11, "PBEsol": 105.9}, {"member": "hydroxylated α-Al₂O₃(0001), with 15.3 bridging OH per nm²", "note": "2p3/2 of Si in SiH2, bonded to 2 H, and to 2 O of the surface; its sort is unchecked against measurements", "r²SCAN": 105.51, "HSE06": 105.52, "PBEsol": 105.38}, {"member": "β-Si₃N₄(0001) with 6.0 NH₂ and 6.0 NH per nm²", "note": "2p3/2 of Si in SiH2, bonded to 2 H, and to 2 N of the surface; its sort is unchecked against measurements", "r²SCAN": 104.69, "HSE06": 104.71, "PBEsol": 104.6}], "agreement": {"margin": 0.1, "all methods": {"on_each_member's_sign": {"agree": 3, "disagree": 0}, "on_each_pair's_order": {"agree": 3, "disagree": 0}}, "HSE06 against r²SCAN": {"on_each_member's_sign": {"agree": 3, "disagree": 0}, "on_each_pair's_order": {"agree": 3, "disagree": 0}, "mean_difference": 0.0333, "mean_absolute_difference_as_percent_of_the_mean_size": 0.0, "mean_absolute_difference_in_changes_between_members_as_percent_of_their_mean_size": 4.4}, "PBEsol against r²SCAN": {"on_each_member's_sign": {"agree": 3, "disagree": 0}, "on_each_pair's_order": {"agree": 3, "disagree": 0}, "mean_difference": -0.12, "mean_absolute_difference_as_percent_of_the_mean_size": 0.1, "mean_absolute_difference_in_changes_between_members_as_percent_of_their_mean_size": 3.7}}}, {"quantity": "shift from the substrate's own line, of a surface atom that the species has changed, in eV", "methods_and_checks": ["Plane-wave PAW DFT in VASP 6.6.1, as the difference of total energies with and without a core hole, corrected on a surface for the hole's periodic images. Each functional takes the same structure, which r²SCAN+rVV10 in our DFT code relaxed, mostly from a learned potential's proposal. Each element's binding energies are tied to one measured line, so the functionals' agreement on their size shows little, and it's their changes between members that test them. The runs have a frozen core, and on our test molecules r²SCAN's 2p shifts of Al, Si, P and S were on average 6 to 7% larger than all-electron PySCF's, by up to 0.6 eV, and some metals' were off by as large a share or more. A small shift whose initial- and final-state parts nearly cancel can be off by a larger one. A member with unlike atoms of an element gives the sort that its note names. Unless the quantity names an element, that atom can be of another element from one member to the next, as the one that binds comes first. Outside metals each face has its own zero, its vacuum level, so a change of binding energy between faces includes that of their potentials, and spectra wouldn't show it as it stands. Members can differ in their site and coverage, and their own records have the known errors."], "members": [{"member": "amorphous InGaZnO₄ with 6.9 OH per nm²", "note": "1s of surface O bonded to Ga, and to Si of the species; its sort is unchecked against measurements", "r²SCAN": 1.16, "HSE06": 1.18, "PBEsol": 1.09}, {"member": "hydroxylated α-Al₂O₃(0001), with 15.3 bridging OH per nm²", "note": "1s of surface O bonded to 2 Al, and to Si of the species; its sort is unchecked against measurements", "r²SCAN": 0.81, "HSE06": 0.79, "PBEsol": 0.76}, {"member": "β-Si₃N₄(0001) with 6.0 NH₂ and 6.0 NH per nm²", "note": "1s of surface N bonded to H and Si, and to Si of the species; its sort is unchecked against measurements", "r²SCAN": 0.73, "HSE06": 0.72, "PBEsol": 0.66}], "agreement": {"margin": 0.1, "all methods": {"on_each_member's_sign": {"agree": 3, "disagree": 0}, "on_each_pair's_order": {"agree": 2, "disagree": 0, "too_close_to_tell": 1}}, "HSE06 against r²SCAN": {"on_each_member's_sign": {"agree": 3, "disagree": 0}, "on_each_pair's_order": {"agree": 2, "disagree": 0, "too_close_to_tell": 1}, "mean_difference": -0.00333, "mean_absolute_difference_as_percent_of_the_mean_size": 1.9, "mean_absolute_difference_in_changes_between_members_as_percent_of_their_mean_size": 9.3}, "PBEsol against r²SCAN": {"on_each_member's_sign": {"agree": 3, "disagree": 0}, "on_each_pair's_order": {"agree": 2, "disagree": 0, "too_close_to_tell": 1}, "mean_difference": -0.0633, "mean_absolute_difference_as_percent_of_the_mean_size": 7.0, "mean_absolute_difference_in_changes_between_members_as_percent_of_their_mean_size": 4.7}}}]}